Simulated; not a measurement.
{"series": "Li through openings in monolayer 1H-TaS₂", "what_changes": "the opening", "about": "These values are gathered from the members' own records, and the series may have further members that aren't given here. A pair of members is compared in the methods that have both. The methods disagree on it if two put it in opposite orders, each by more than any stated margin, and it's otherwise too close to tell if one is within that margin. Signs are counted likewise. A percentage is null where the mean size is within the margin. Agreement between methods doesn't show that they're right.", "quantities": [{"quantity": "the barrier for one neutral atom to pass through, from where it lands on the upper face (0 where it falls into the opening; a low one can hide a deep trap, as it leaves out the energy to get away), in eV", "methods_and_checks": ["Plane-wave PAW DFT in our DFT code, on a neutral, free-standing sheet. r²SCAN+rVV10 (in TaS₂ and NbS₂, rev-vdW-DF2) relaxed the minima and paths, which the learned potential PET-MAD-S 1.6 proposed, and the other functionals are single points at its structures. The barriers are unchecked, as we found no measured one for a metal's passage through a known opening. Against related measurements, mostly on supported sheets or bulk crystals, r²SCAN+rVV10 missed two of our marks. Taking a top under the free atom's energy plus 0.3 eV as passable, it gave 4 of 5 reported outcomes (3 of them inferred with DFT's help), but not the only one that was blocked, Au at bilayer silica. For K on graphene it gave a binding 46% (0.46 eV) stronger, and a height just over 7% lower, than those on graphite, against marks of 25% and 7%. It met our marks on 6 bond lengths in graphene's holes (1.2% off on average; 4 are EXAFS fits of N-doped carbon powders) and on adatoms' sites and magnetism (5 of 6 right, but not Co's site). The search can miss a lower path or minimum. A second one, with other random starts and twice the effort, moved 5 of 58 random cases' barriers by over 0.1 eV: one down by 0.4 eV (53%), and four up by 8 to 14%. Another learned potential led DFT to a barrier over 0.1 eV lower in 2 of 27 (by 4 to 5%), and to such a deeper minimum in 1 of 28 (by 7% of its binding). Cells about twice as large moved 10 barriers by 0.05 eV on average (1.5% of their mean, but 45% of the smallest), and their binding energies by up to 7%, though the cases that depend most on the k-mesh weren't among them. In 4 cases VASP, on the same structures, differed by up to 0.02 eV in the barrier (at most 8%) and up to 0.13 eV in the binding energy (29% of that one)."], "members": [{"member": "O in place of one S of the upper face", "rev-vdW-DF2": 3.92, "r²SCAN+rVV10": 4.23, "RPBE": 3.8}, {"member": "no defect", "rev-vdW-DF2": 4.38, "r²SCAN+rVV10": 4.73, "RPBE": 4.41}, {"member": "one S vacancy in the upper face", "rev-vdW-DF2": 3.73, "r²SCAN+rVV10": 3.86, "RPBE": 3.77}, {"member": "one Ta vacancy", "note": "A trap lies on the path, out of which the atom has to climb about 0.6 eV in rev-vdW-DF2, more than the barrier from above.", "rev-vdW-DF2": 0.26, "RPBE": 0.29}, {"member": "two S vacancies, one in each face and as close as they can be", "note": "In rev-vdW-DF2 the cell's moment is 1 μB at the upper landing and 0 at the top, so the barrier assumes that the spin changes freely on the way.", "rev-vdW-DF2": 2.83, "r²SCAN+rVV10": 2.95, "RPBE": 2.81}]}, {"quantity": "the atom's binding energy in the deepest minimum that was found at the opening with the sheet's atoms in their places, from the free atom (positive where it binds), in eV", "methods_and_checks": ["Plane-wave PAW DFT in our DFT code, on a neutral, free-standing sheet. r²SCAN+rVV10 (in TaS₂ and NbS₂, rev-vdW-DF2) relaxed the minima and paths, which the learned potential PET-MAD-S 1.6 proposed, and the other functionals are single points at its structures. The barriers are unchecked, as we found no measured one for a metal's passage through a known opening. Against related measurements, mostly on supported sheets or bulk crystals, r²SCAN+rVV10 missed two of our marks. Taking a top under the free atom's energy plus 0.3 eV as passable, it gave 4 of 5 reported outcomes (3 of them inferred with DFT's help), but not the only one that was blocked, Au at bilayer silica. For K on graphene it gave a binding 46% (0.46 eV) stronger, and a height just over 7% lower, than those on graphite, against marks of 25% and 7%. It met our marks on 6 bond lengths in graphene's holes (1.2% off on average; 4 are EXAFS fits of N-doped carbon powders) and on adatoms' sites and magnetism (5 of 6 right, but not Co's site). The search can miss a lower path or minimum. A second one, with other random starts and twice the effort, moved 5 of 58 random cases' barriers by over 0.1 eV: one down by 0.4 eV (53%), and four up by 8 to 14%. Another learned potential led DFT to a barrier over 0.1 eV lower in 2 of 27 (by 4 to 5%), and to such a deeper minimum in 1 of 28 (by 7% of its binding). Cells about twice as large moved 10 barriers by 0.05 eV on average (1.5% of their mean, but 45% of the smallest), and their binding energies by up to 7%, though the cases that depend most on the k-mesh weren't among them. In 4 cases VASP, on the same structures, differed by up to 0.02 eV in the barrier (at most 8%) and up to 0.13 eV in the binding energy (29% of that one)."], "members": [{"member": "O in place of one S of the upper face", "rev-vdW-DF2": 3.74, "r²SCAN+rVV10": 3.82, "RPBE": 3.42}, {"member": "no defect", "rev-vdW-DF2": 3.59, "r²SCAN+rVV10": 3.52, "RPBE": 3.26}, {"member": "one S vacancy in the upper face", "rev-vdW-DF2": 3.3, "r²SCAN+rVV10": 3.42, "RPBE": 3.04}, {"member": "one Ta vacancy", "rev-vdW-DF2": 4.03, "r²SCAN+rVV10": 4.19, "RPBE": 3.96}, {"member": "two S vacancies, one in each face and as close as they can be", "note": "In rev-vdW-DF2 a minimum with an atom of the sheet out of its place lies 0.62 eV deeper. In rev-vdW-DF2 a minimum away from the opening lies 0.39 eV deeper.", "rev-vdW-DF2": 3.04, "r²SCAN+rVV10": 3.21, "RPBE": 2.77}], "agreement": {"margin": 0.1, "all methods": {"on_each_member's_sign": {"agree": 5, "disagree": 0}, "on_each_pair's_order": {"agree": 9, "disagree": 0, "too_close_to_tell": 1}}, "r²SCAN+rVV10 against rev-vdW-DF2": {"on_each_member's_sign": {"agree": 5, "disagree": 0}, "on_each_pair's_order": {"agree": 9, "disagree": 0, "too_close_to_tell": 1}, "mean_difference": 0.092, "mean_absolute_difference_as_percent_of_the_mean_size": 3.4, "mean_absolute_difference_in_changes_between_members_as_percent_of_their_mean_size": 23.1}, "RPBE against rev-vdW-DF2": {"on_each_member's_sign": {"agree": 5, "disagree": 0}, "on_each_pair's_order": {"agree": 10, "disagree": 0}, "mean_difference": -0.25, "mean_absolute_difference_as_percent_of_the_mean_size": 7.1, "mean_absolute_difference_in_changes_between_members_as_percent_of_their_mean_size": 24.0}}}]}